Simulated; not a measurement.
{"reaction": "[GaCl2(OiPr)]2 → 2 GaCl2(OiPr)", "what": "Splitting the dimer of dichloro(isopropoxo)gallium, in the gas", "ligands": {"OiPr": "isopropoxo"}, "about": "Each species is calculated as one uncharged molecule in vacuum, in its lowest form found, whatever its form in a real solid, liquid or vapour. Molecules are chosen to fill series, and some have never been made.", "series": ["Splitting the dimer of MCl2(OiPr), in the gas", "Splitting the dimer of Ga(OiPr)Z2, in the gas", "Splitting the dimer of GaCl2Z, in the gas"], "method": {"program": "The DFT code, in Gaussian basis sets, with all electrons and scalar relativity (X2C).", "structures": "Shapes, conformers and spins were searched with the learned potential OrbMol-v2. The lowest few of each spin were then relaxed in PBE0-D3(BJ), which also gave the harmonic vibrations. That used x2c-TZVPPall on C and H, and the energies' basis on other atoms.", "energies": "Single points on those structures, each with a search for lower electronic states, in x2c-TZVPPall (quadruple zeta from K on) with added diffuse functions, and with no counterpoise correction. Open shells are unrestricted, and so is a singlet where that lowers it. Each species has the spin that is lowest in ωB97M-V, which is the main method. ωB97M(2) is a double hybrid.", "CCSD(T)": "On restricted Hartree–Fock orbitals, in x2c-TZVPPall, plus MP2's change on going to x2c-QZVPPall with added diffuse functions. Hf to Hg instead have cc-pwCVTZ-PP and cc-pwCVQZ-PP, with core potentials. The valence is correlated, with any shells just under it, and the rest is frozen. It isn't extrapolated to a complete basis.", "thermal_terms": "An ideal gas at 1 bar, of rigid rotors with PBE0-D3(BJ)'s unscaled harmonic vibrations. The entropy of modes under about 100 cm⁻¹ is damped by Grimme's formula. Only one conformer counts, so entropies and free energies of floppy molecules are rough. All the methods share these terms, and the spin–orbit shift.", "charges_and_bond_orders": "Intrinsic charges and spin populations come from the DFT code's own form of intrinsic atomic orbitals, and bond orders are Wiberg–Mayer indices in similar orbitals.", "spin_orbit_coupling": "Only degenerate radicals' first-order lowering is counted, from their PBE0 orbitals, or for a free atom from the DFT code's built-in PBE atom."}, "check_against_measurements": "This reaction counts as unchecked, as the check had too few cases like it. On 20 measured enthalpies of splitting dimers (halides of Li, Na, K, Al, Ga, In, Sn and Fe, and Al2Me6), ωB97M-V is off by a mean of 5 kJ/mol (3.1%), and passes the marks that were set beforehand.", "check_of_the_search": "Of 139 random reactions that were searched again, with 2.5 times the effort and other random starts, 0 of 263 species and 2 of 32 saddles came out over 4 kJ/mol lower. The largest fall in a barrier was 41 kJ/mol (13%). The reaction enthalpies moved by a mean of 0.1 kJ/mol (0.04%). That leaves out 1 whose repeat hadn't ended.", "products_less_reactants": {"enthalpy_at_298_K_kJ_per_mol": {"ωB97M-V": 241.0, "PBE0-D3(BJ)": 232.2, "r²SCAN-D4": 234.8, "ωB97M(2)": 239.5, "CCSD(T)": 243.8}, "agreement": "The 5 values agree on its sign. They span 12 kJ/mol, or 5% of ωB97M-V's.", "its_parts_kJ_per_mol": {"ωB97M-V electronic energy": 248.1, "spin–orbit shift": 0.0, "PBE0-D3(BJ) zero-point energy": -6.9, "heating to 298 K": -0.2}, "PBE0-D3(BJ)_entropy_at_298_K_J_per_mol_K": 228, "ωB97M-V_Gibbs_energy_at_1_bar_kJ_per_mol": {"298 K": 173, "500 K": 125, "700 K": 78}, "D3(BJ)_dispersion's_part_of_PBE0's_value_kJ_per_mol": 34.7}, "ceilings_on_the_rate": {"method": "A rough ceiling, as no path was searched: the equilibrium constant, times the rate at which the two products would rejoin if every collision of hard spheres 5 Å across did so, and at most kT/h. A barrier to rejoining, a change of spin or the need to line up makes the real rate lower, perhaps by powers of ten. It's the forward rate alone, in the high-pressure limit, so a small molecule at a reactor's pressure can be far slower, and a surface far faster. The rates aren't checked against measurements, and an error of 10 kJ/mol changes one 8-fold at 300 °C. The methods share their entropies, whose error can be tenfold too, and isn't in the spread.", "200 °C": {"log10_of_the_rate_per_s": {"ωB97M-V": -5.3, "PBE0-D3(BJ)": -4.3, "r²SCAN-D4": -4.6, "ωB97M(2)": -5.1, "CCSD(T)": -5.6}, "spread_across_methods_in_powers_of_ten": 1.3, "in_ωB97M-V": {"set_by": "the products' parting", "ΔH_kJ_per_mol": 238, "log10_of_the_prefactor_of_exp(−ΔH/RT)_per_s": 21.1}}, "300 °C": {"log10_of_the_rate_per_s": {"ωB97M-V": -0.6, "PBE0-D3(BJ)": 0.2, "r²SCAN-D4": -0.1, "ωB97M(2)": -0.5, "CCSD(T)": -0.9}, "spread_across_methods_in_powers_of_ten": 1.1, "in_ωB97M-V": {"set_by": "the products' parting", "ΔH_kJ_per_mol": 237, "log10_of_the_prefactor_of_exp(−ΔH/RT)_per_s": 21.0}}, "400 °C": {"log10_of_the_rate_per_s": {"ωB97M-V": 2.6, "PBE0-D3(BJ)": 3.3, "r²SCAN-D4": 3.1, "ωB97M(2)": 2.7, "CCSD(T)": 2.4}, "spread_across_methods_in_powers_of_ten": 0.9, "in_ωB97M-V": {"set_by": "the products' parting", "ΔH_kJ_per_mol": 235, "log10_of_the_prefactor_of_exp(−ΔH/RT)_per_s": 20.9}}}, "species": [{"species": "[GaCl2(OiPr)]2", "name": "dichloro(isopropoxo)gallium dimer", "formula": "C6H14Cl4Ga2O2", "spin": "singlet", "starts_relaxed": {"by the learned potential": 64, "by DFT, until clearly higher": 2}, "in_PBE0-D3(BJ)": {"bonds_to_the_centre": [{"ligand": "Cl", "count": 4, "distances_Å": {"Ga–Cl": 2.129}, "bond_order": 0.93, "relaxed_force_constant_N_per_m": 242, "ligand's_intrinsic_charge_e": -0.32}, {"ligand": "OiPr", "count": 2, "binds": "bridging", "distances_Å": {"Ga–O": [1.902, 1.902]}, "sum_of_those_bonds'_orders": 1.01, "ligand's_intrinsic_charge_e": -0.27}], "angles_degrees": {"Cl–Ga–Cl": [119], "Cl–Ga–O": [112, 113], "O–Ga–O": [81]}, "distance_between_the_centres_Å": 2.892, "bond_order_between_the_centres": 0.03, "centre's_charge_e": {"intrinsic": 0.92, "Bader": 1.79}, "dipole_moment_D": 0.01, "highest_filled_level_eV": -8.95, "orbital_gap_eV": 7.81, "zero_point_energy_kJ_per_mol": 536.3, "entropy_at_298_K_J_per_mol_K": 619, "strongest_harmonic_infrared_bands_[cm⁻¹,km/mol]": [[446, 154], [656, 226], [853, 116], [975, 271], [1133, 204]], "atoms_Å": "Ga 0.000 0.000 0.000; Cl -1.219 1.727 -0.252; Cl 2.054 0.091 -0.550; C -1.957 -3.188 -2.010; C -1.694 -1.718 -1.784; C -0.977 -1.068 -2.943; O -0.874 -1.578 -0.604; H -1.020 -3.726 -2.160; H -2.582 -3.322 -2.894; H -2.488 -3.632 -1.165; H -2.636 -1.197 -1.589; H -0.810 -0.003 -2.762; H -0.014 -1.551 -3.118; H -1.580 -1.154 -3.848; Ga -1.129 -2.436 1.074; Cl 0.090 -4.163 1.321; Cl -3.185 -2.527 1.622; C 0.827 0.753 3.085; C 0.564 -0.717 2.859; C -0.152 -1.368 4.018; O -0.255 -0.857 1.679; H -0.110 1.290 3.236; H 1.452 0.887 3.969; H 1.358 1.197 2.240; H 1.507 -1.238 2.664; H -0.319 -2.432 3.837; H -1.115 -0.885 4.193; H 0.450 -1.282 4.924"}}, {"species": "GaCl2(OiPr)", "name": "dichloro(isopropoxo)gallium", "formula": "C3H7Cl2GaO", "spin": "singlet", "starts_relaxed": {"by the learned potential": 32, "by DFT, until clearly higher": 2}, "in_PBE0-D3(BJ)": {"bonds_to_the_centre": [{"ligand": "Cl", "count": 1, "distances_Å": {"Ga–Cl": 2.118}, "bond_order": 0.96, "relaxed_force_constant_N_per_m": 251, "ligand's_intrinsic_charge_e": -0.31}, {"ligand": "Cl", "count": 1, "distances_Å": {"Ga–Cl": 2.103}, "bond_order": 1.01, "relaxed_force_constant_N_per_m": 269, "ligand's_intrinsic_charge_e": -0.28}, {"ligand": "OiPr", "count": 1, "distances_Å": {"Ga–O": 1.75}, "bond_order": 0.88, "relaxed_force_constant_N_per_m": 408, "ligand's_intrinsic_charge_e": -0.38}], "angles_degrees": {"Cl–Ga–Cl": [120], "Cl–Ga–O": [119, 121]}, "centre's_charge_e": {"intrinsic": 0.97, "Bader": 1.71}, "dipole_moment_D": 1.94, "highest_filled_level_eV": -8.43, "orbital_gap_eV": 6.84, "zero_point_energy_kJ_per_mol": 264.7, "entropy_at_298_K_J_per_mol_K": 423, "strongest_harmonic_infrared_bands_[cm⁻¹,km/mol]": [[459, 106], [690, 37], [1011, 132], [1146, 123], [3137, 55]], "atoms_Å": "Ga 0.000 0.000 0.000; Cl 0.639 -1.726 1.047; Cl -2.042 0.301 -0.400; C 3.184 2.416 -0.389; C 2.557 1.040 -0.355; C 3.093 0.135 -1.445; O 1.148 1.218 -0.511; H 2.771 3.046 0.399; H 4.264 2.348 -0.250; H 2.986 2.894 -1.350; H 2.763 0.579 0.620; H 4.174 0.014 -1.352; H 2.642 -0.859 -1.385; H 2.873 0.559 -2.427"}}], "notes_on_the_results": {"remarks": ["The dimer is bridged by 2 OiPr."]}, "run_times": ["search over shapes, conformers and spins, with the learned potential OrbMol-v2, 2 runs (14 to 28 atoms): 83 to 285 s each on 4 vCPUs (AMD EPYC, Intel Xeon).", "PBE0-D3(BJ) relaxations and vibrations, in the DFT code (28 atoms): 866 s on 16 vCPUs (AMD EPYC).", "single points in four functionals, with PBE0's charges and bond orders, in the DFT code (28 atoms): 175 s on 16 vCPUs (AMD EPYC).", "PBE0-D3(BJ) relaxations and vibrations, in the DFT code (14 atoms): 171 s on 8 vCPUs (AMD EPYC).", "single points in four functionals, with PBE0's charges and bond orders, in the DFT code (14 atoms): 72 s on 8 vCPUs (AMD EPYC).", "CCSD(T) in a triple-zeta basis, and MP2 in a quadruple-zeta one, in the DFT code (28 atoms): 61 s on one H200.", "CCSD(T) in a triple-zeta basis, and MP2 in a quadruple-zeta one, in the DFT code (14 atoms): 133 s on 16 vCPUs (AMD EPYC)."]}